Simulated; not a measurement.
{"formula": "Y8NSe4S3", "space_group": "R-3m", "property": "relaxed structure and formation energy", "method": {"name": "r²SCAN", "program": "dft", "known_error": "On compounds other than oxides and halides in our tests, it missed measured formation enthalpies by 0.06 eV per atom and volumes by 1.6% on average. Its competing phases and elements may have used any of our builds. Put on one zero, their energies agreed within 0.13 meV per atom in nine of ten, but about one magnetic run in fifty ended in another state."}, "notes": ["A learned potential took the relaxation's first steps, and DFT finished it. No distortion of lower symmetry was looked for, except any that an order of spins or orbitals brings, so the crystal may be unstable against one.", "The hull is built from a list of measured and predicted phases of these elements, in the same method. Most of those were relaxed by a learned potential and then loosely by DFT, which in a few left the potential's cell as it was.", "In our tests the cohesive energies of 22 transition metals missed by 0.4 eV per atom on average, and a compound carries its elements' errors in proportion.", "The states at the Fermi level are averaged over about 0.1 eV.", "A label such as Y1 counts that element's sites, in the structure's order.", "Our list of phases has no other structure of this formula, so none was compared."], "structure": {"cell": {"a": 7.829, "c": 19.667}, "sites": [["Y", "6c", 0, 0, 0.2581], ["Y", "18h", 0.1534, 0.8466, 0.0705], ["N", "3a", 0, 0, 0], ["Se", "3b", 0, 0, 0.5], ["Se", "9d", 0.5, 0, 0.5], ["S", "9e", 0.5, 0, 0]], "relaxed_in": "r²SCAN", "before_relaxation": {"source": "a calculated one from the Alexandria database", "space_group": "R-3m", "cell": {"a": 7.858, "c": 19.728}, "sites": [["Y", "6c", 0, 0, 0.2579], ["Y", "18h", 0.1531, 0.8469, 0.0707], ["N", "3a", 0, 0, 0], ["Se", "3b", 0, 0, 0.5], ["Se", "9d", 0.5, 0, 0.5], ["S", "9e", 0.5, 0, 0]]}}, "values": {"formation_energy_eV_per_atom": -2.084, "energy_above_hull_meV_per_atom": 28, "cohesive_energy_eV_per_atom": 5.63, "band_gap_eV": 0.0, "states_at_fermi_level_per_eV_per_atom": 0.37, "unenhanced_sommerfeld_coefficient_mJ_per_K2_per_mol_of_atoms": 0.87, "density_g_per_cm3": 5.43, "volume_Å3_per_atom": 21.75, "magnetic_order": "none", "dimensions_of_bonding": 3, "is_polar": false, "nearest_neighbours_Å": {"Y–N": 2.5, "Y–S": 2.7, "Y–Se": 2.88}, "neighbours": {"Y1": "3 S at 2.70 Å and 3 Se at 2.89 Å [YS₃Se₃ octahedron, angles 85 to 93°]", "Y2": "1 N at 2.50 Å, 2 S at 2.73 Å, 3 Se (2 at 2.88 and 1 at 3.09 Å) and 4 Y (2 at 3.47 and 2 at 3.60 Å) [YNS₂Se₃ octahedron, angles 82 to 97°]", "N": "6 Y at 2.50 Å", "Se1": "6 Y at 3.09 Å", "Se2": "6 Y (4 at 2.88 and 2 at 2.89 Å)", "S": "6 Y (2 at 2.70 and 4 at 2.73 Å)"}, "lowest_mixture_of_other_formulas": [{"formula": "Y2SeS", "space_group": "R-3m", "share_of_atoms": 0.688, "formation_energy_eV_per_atom": -2.153, "structure_is_from": "Alexandria"}, {"formula": "Y6Se5S", "space_group": "C2/m", "share_of_atoms": 0.188, "formation_energy_eV_per_atom": -2.061, "structure_is_from": "Alexandria"}, {"formula": "YN", "space_group": "Fm-3m", "share_of_atoms": 0.125, "formation_energy_eV_per_atom": -1.959, "structure_is_from": "the Materials Project"}], "energy_above_that_mixture_meV_per_atom": 28}, "notes_on_the_results": {"notes": ["Through its 3 Se and 3 S, Y1 shares edges with 12 Y, and corners with 6 Y (Y–S/Se–Y 180°). Through its 1 N, 3 Se and 2 S, Y2 shares edges with 12 Y, and corners with 6 Y (Y–N/S/Se–Y 180°).", "The formation energy is relative to hcp Y (ferromagnetic in r²SCAN, unlike the real metal; the moments lower that metal by about 40 meV per Y atom), N₂ molecules, trigonal Se and orthorhombic S₈.", "No lower state came from starting with parallel spins."]}, "run_times": {"relaxation_and_ground_state": ["The learned potential PET-MAD, first guess at the structure, which DFT may not use (16 atoms): 15 s on 4 vCPUs (AMD EPYC).", "r²SCAN single point, 4 runs (16 atoms): from 11 s (98 k-points, light settings) to 20 s (98 k-points, spin-polarised, light settings) on 4 vCPUs (AMD EPYC), summing to 62 s.", "r²SCAN single point (16 atoms, 9×9×9 k-mesh): 17 s on 16 vCPUs (AMD EPYC).", "r²SCAN relaxation (16 atoms, 5×5×5 k-mesh, 5 steps): 11 s on 16 vCPUs (AMD EPYC).", "r²SCAN single point with band energies (16 atoms, 5×5×5 k-mesh, bands at 90 k-points): 13 s on 16 vCPUs (AMD EPYC).", "Together these used 16 vCPU-minutes."]}}